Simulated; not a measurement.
{"material": "rutile TiO₂ with 5 Zr for Ti in 8 formula units, with its cations in a quasi-random order, stress-free", "wanted": "its permittivity, soft modes and gap, as a capacitor's dielectric", "series": ["rutile TiO₂ with n times 1 Zr for Ti, with its cations in a quasi-random order, stress-free: the share changes", "rutile TiO₂ with 5 M for Ti in 8 formula units, with its cations in a quasi-random order, stress-free: M changes"], "method": "Plane-wave PAW DFT in VASP 6.6.1 (a patched build, r10 and r13), at 0 K and without spin, in a neutral periodic cell, Ti₃Zr₅O₁₆. It has a cutoff of 600 eV, mostly the GW potentials, a correction for Pulay stress, and 16 k-points, moved a quarter of a step off Γ. Its cations' order is the one in that cell whose pair correlations are nearest to a random alloy's. The learned potential PET-MAD searched for distortions from 34 shaken starts, and PBEsol relaxed its lowest minimum. As the cell repeats, its remaining Ti atoms form endless rows of sites under 4.7 Å apart. Each functional relaxed the atoms and the lattice itself, and went on downhill wherever a vibration at Γ was unstable, alone or with a strain, whose stiffness was taken from the learned potential. So only distortions with this cell's period were tried. Force constants are by central differences: along all 69 directions in PBEsol, and along the soft and polar ones (10 in r²SCAN+rVV10 and 12 in the LDA) in the others, with PBEsol's between the rest. Optical permittivities and Born charges are by perturbation theory, which VASP doesn't have for meta-GGAs. So each permittivity that is labelled r²SCAN+rVV10 has that functional's structure and forces, but PBEsol's optical part and Born charges on that structure. For fields of 1 MV/cm, the atoms are relaxed at fixed strain under the field's forces on their zero-field Born charges, with the symmetry that the field leaves. Gaps are on a finer mesh through Γ. A hybrid's is for the r²SCAN+rVV10 structure, as PBEsol's gap there plus the hybrid's change from it on a coarse mesh. The dielectric-dependent hybrid is PBE0 with its share of exact exchange set to 1 over PBEsol's mean optical permittivity there.", "definitions": "Permittivities are relative and at fixed strain, for one domain with classical ions at 0 K, and have no part from moving walls, hopping defects or carriers. a, b and c are the conventional axes of the ideal rutile structure, as this cell deforms them. Where it shears them, values along a, b and c are along the three perpendicular directions that lie nearest to them. A mean is a third of the trace. A numerical range is for every force constant being 0.1 eV/Å² stiffer or softer, and a permittivity is given as over a value where a direction that carries a dipole is too flat to resolve. The permittivity between two fields is the change in electric displacement over the change in field, each applied to the relaxed cell. An axis's soft mode is the lowest transverse vibration that gives at least a tenth of the ions' permittivity along it, or else the one that gives most. Where several give about a tenth, a slight change in the forces can change which that is. A negative frequency is an imaginary one. A polar distortion is one that allows a polarisation which the ions on their ideal sites wouldn't, and may be only a dopant's off-centring. Shifts are from the nearest ideal sites, less the anions' mean shift. Their polarisation has no part from the electrons, and includes that of the atoms that move around a dopant or vacancy, which isn't ferroelectricity. Space groups hold within 0.012 Å, and coordinations are Hoppe's effective ones. A cell's framework is the bonds of the cations on Ti's sites, up to 1.3 times each one's mean length. The cell counts as its phase while it keeps most of the ideal framework's bonds, gains few others, and keeps roughly its shape, so it may be tilted, distorted, or rebuilt around a dopant.", "known_errors": ["Against measurements, where the first method is judged by marks that were set beforehand. In these checks alone, a cell with any polar distortion counts as having a 1/ε of 0, since none of the measured crystals is ferroelectric.", "1/ε of rutile, anatase, SnO₂ and GeO₂ at room temperature, in r²SCAN+rVV10, PBEsol and the LDA: 7 values are off by a mean 27%, 31% and 21%, or with signs −23%, −31% and −19% (mark 20%). That misses.", "1/ε of rutile, titanates and BaZrO₃ under 50 K, in r²SCAN+rVV10, PBEsol and the LDA: 6 values are off by a mean 32%, 49% and 31%, or with signs −27%, −49% and −2.7% (mark 20%). That misses.", "1/ε between undoped oxides or their axes, in r²SCAN+rVV10, PBEsol and the LDA: 20 changes are off by 23%, 24% and 26% of their mean size (mark 50%); the sign is right in 20, 20 and 20 of 20 (mark 80%). That passes. Scored again afterwards, with each polar cell's own permittivity: 20 changes are off by 24%, 26% and 26% of their mean size; the sign is right in 20, 19 and 20 of 20.", "1/ε with doping or alloying, in rutile, perovskites and MgO, where Al in rutile has only a sign, in r²SCAN+rVV10, PBEsol and the LDA: 7 changes are off by 132%, 122% and 136% of their mean size (mark 50%); the sign is right in 8, 5 and 7 of 10 (mark 80%). That misses. Scored again afterwards, with each polar cell's own permittivity: 7 changes are off by 62%, 72% and 63% of their mean size; the sign is right in 8, 6 and 7 of 10.", "SrTiO₃'s permittivity between ±1 MV/cm at room temperature, from a fit that is probably extrapolated, and which of two directions in rutile a field lowers more, in r²SCAN+rVV10, PBEsol and the LDA: 1 value is off by 39%, 54% and 17%, or with signs 39%, 54% and 17% (mark 30%); the sign is right in 1, 1 and 1 of 1 (mark 100%). That misses.", "Undoped oxides' soft modes at room temperature, in r²SCAN+rVV10, PBEsol and the LDA: 11 values are off by a mean 17%, 27% and 15%, or with signs −14%, −27% and −9% (mark 15%). That misses.", "Undoped oxides' lattice constants at room temperature, in r²SCAN+rVV10, PBEsol and the LDA: 12 values are off by a mean 0.2%, 0.3% and 1.2%, or with signs −0.2%, −0.3% and −1.2% (mark 0.5%). That passes.", "Undoped oxides' optical permittivity, which for the first method is PBEsol's on its structure, in r²SCAN+rVV10, PBEsol and the LDA: 7 values are off by a mean 15%, 16% and 15%, or with signs 15%, 16% and 15% (mark 10%). That misses.", "Undoped oxides' gaps, mostly optical ones, in HSE06, the dielectric-dependent hybrid, r²SCAN+rVV10, PBEsol and the LDA: 18 values are off by a mean 8%, 6%, 29%, 42% and 40%, or with signs −2.6%, 3.0%, −29%, −42% and −40% (mark 10%); 11 changes are off by 38%, 20%, 38%, 48% and 43% of their mean size (mark 50%); the sign is right in 10, 11, 10, 9 and 10 of 11 (mark 80%). That passes.", "Undoped rutile TiO₂ is much too soft here. Its permittivity in r²SCAN+rVV10 is about 270 along a and 440 along c, against a measured 90 and 167 at room temperature, and 115 and 251 at 4 K (Samara and Peercy). So it probably turns polar too readily with strain or dopants. In PBEsol even the stress-free crystal distorts, by its vibration at (½, ½, ¼), which the real one doesn't.", "A ferroelectric cell's permittivity is that of one frozen domain. So a dopant or strain that makes it more polar can lower it here, and yet raise it at room temperature, by bringing the Curie point nearer. No such permittivity has a check against measurements.", "A finer k-mesh moved a soft mode's force constant by up to 0.1 eV/Å² in rutile, anatase and SrTiO₃, which is about 3% of a permittivity of 100, and 30% of one of 1,000. Equivalent axes can differ by as much. Four cases were repeated whole on finer meshes, which moved their gaps by under 1%.", "In the first 63 repeats in Quantum ESPRESSO, with other potentials, PBEsol's 1/ε differed by a median 3%. Soft crystals differed more: KTaO₃'s permittivity was about 330 here and 2,500 there, and BaO's 109 and 75.", "A doped cell is one arrangement, and not an average over them. So the arrangement, and the cell's shape, can decide the sign of a change, and of a trend with the share.", "The learned potential slightly favours polar forms. Of the first 135 cells that were searched again from another seed, two ended lower, by 1 and 4 meV per formula unit. "], "doubts": ["Some of these results are doubtful; see the notes after them."], "static_permittivity_along_a_b_c": {"r²SCAN+rVV10": [44.2, 44.2, 55.4], "PBEsol": [47.3, 47.3, 59.7], "LDA": [46.5, 46.5, 52.7]}, "mean_static_permittivity": {"r²SCAN+rVV10": 47.9, "PBEsol": 51.5, "LDA": 48.6}, "principal_static_permittivities": {"r²SCAN+rVV10": [33.6, 54.9, 55.4], "PBEsol": [33.6, 59.7, 61.0], "LDA": [38.7, 52.7, 54.3]}, "optical_permittivity_along_a_b_c": {"PBEsol on the r²SCAN+rVV10 structure": [5.53, 5.53, 6.44], "PBEsol": [5.49, 5.49, 6.41], "LDA": [5.59, 5.59, 6.47]}, "along c (the most polarisable axis in PBEsol)": {"static_permittivity's_numerical_range": {"r²SCAN+rVV10": [54.6, 56.2], "PBEsol": [58.7, 60.7], "LDA": [52.0, 53.4]}, "permittivity_between_fields_of_±1_MV_per_cm": {"r²SCAN+rVV10": 55.3, "PBEsol": 59.0, "LDA": 52.8}, "polarisation_gained_in_each_field_uC_per_cm2": {"r²SCAN+rVV10": [4.8, 4.8], "PBEsol": [5.14, 5.14], "LDA": [4.59, 4.59]}, "energy_stored_in_each_field_J_per_cm3": {"r²SCAN+rVV10": [2.39, 2.39], "PBEsol": [2.54, 2.54], "LDA": [2.29, 2.29]}}, "soft_mode_along_a_b_c_per_cm": {"r²SCAN+rVV10": [178, 178, 181], "PBEsol": [166, 166, 173], "LDA": [175, 175, 183]}, "its_share_of_the_ions'_permittivity": {"r²SCAN+rVV10": [0.42, 0.42, 0.22], "PBEsol": [0.44, 0.44, 0.25], "LDA": [0.41, 0.41, 0.18]}, "the_cell's_lowest_and_highest_optical_vibration_per_cm": {"PBEsol": [45, 785]}, "gap_eV": {"r²SCAN+rVV10": 2.95, "PBEsol": 2.6, "LDA": 2.52, "HSE06": 4.15, "dielectric-dependent hybrid": 4.15}, "dielectric-dependent_hybrid's_share_of_exact_exchange": 0.171, "space_group": {"r²SCAN+rVV10": "Imm2, with a polar distortion", "PBEsol": "Imm2, with a polar distortion", "LDA": "Imm2, with a polar distortion"}, "a_b_c_A": {"r²SCAN+rVV10": [4.771, 4.771, 3.142], "PBEsol": [4.774, 4.774, 3.129], "LDA": [4.729, 4.729, 3.111]}, "angles_deg": {"r²SCAN+rVV10": [90.0, 90.0, 90.5], "PBEsol": [90.0, 90.0, 90.6], "LDA": [90.0, 90.0, 90.4]}, "volume_per_formula_unit_A3": {"r²SCAN+rVV10": 35.76, "PBEsol": 35.65, "LDA": 34.79}, "mean_polar_shift_of_Ti_along_a_b_c_A": {"r²SCAN+rVV10": [0.116, -0.116, 0.0], "PBEsol": [0.124, -0.124, 0.0], "LDA": [0.1, -0.1, 0.0]}, "polarisation_of_the_ions'_shifts_by_formal_charges_uC_per_cm2": {"r²SCAN+rVV10": 11.6, "PBEsol": 12.3, "LDA": 10.0}, "what_explains_them_in_r²SCAN+rVV10": {"by_element": {"Ti": {"mean_bond_A": 1.957, "shortest_bond_A": 1.859, "coordination": 5.5, "largest_shift_A": 0.18, "mean_PBEsol_born_charge_along_a_b_c_e": [5.38, 5.38, 6.73]}, "Zr": {"mean_bond_A": 2.09, "shortest_bond_A": 2.058, "coordination": 6.0, "largest_shift_A": 0.05, "mean_PBEsol_born_charge_along_a_b_c_e": [5.73, 5.73, 6.76]}, "O": {"largest_shift_A": 0.15, "mean_PBEsol_born_charge_along_a_b_c_e": [-2.8, -2.8, -3.38]}}, "framework's_bonds": {"ideal": 48, "lost": 0, "new": 0}, "valence_edge": {"over_the_mean_potential_at_the_oxygen_cores_eV": 122.38, "elements'_shares": {"O": 0.99}}, "conduction_edge": {"over_the_mean_potential_at_the_oxygen_cores_eV": 125.33, "elements'_shares": {"Ti": 0.85, "O": 0.09, "Zr": 0.06}}}, "changes": {"from": "rutile TiO₂, stress-free", "1000 over the mean static permittivity": {"r²SCAN+rVV10": 17.8, "PBEsol": 17.3, "LDA": 16.5, "methods_agree_on_the_sign": "yes"}, "the permittivity between fields of ±1 MV/cm along the most polarisable axis": {"r²SCAN+rVV10": -248.7, "PBEsol": -356.0, "LDA": -219.2, "methods_agree_on_the_sign": "yes"}, "the gap, in eV": {"r²SCAN+rVV10": 0.74, "PBEsol": 0.73, "LDA": 0.68, "HSE06": 0.75, "dielectric-dependent hybrid": 1.15, "methods_agree_on_the_sign": "yes"}}, "r²SCAN+rVV10_structure": {"cell_A": [[4.75, 4.75, 0.0], [4.791, -4.791, 0.0], [-4.771, 0.02, -6.285]], "fractional_positions": {"Ti": "0.3807 0.9015 0.7614; 0.6193 0.1401 0.2386; 0.5000 0.5218 0.0000", "Zr": "0.1282 0.6247 0.2564; 0.8718 0.3683 0.7436; 0.2537 0.2541 0.5073; 0.0000 0.9936 0.0000; 0.7463 0.7468 0.4927", "O": "0.3814 0.1790 0.7628; 0.3841 0.5762 0.7682; 0.0721 0.7592 0.5240; 0.4519 0.7592 0.5240; 0.1261 0.3188 0.2522; 0.1271 0.9277 0.2542; 0.2036 0.4968 0.0000; 0.8739 0.0666 0.7478; 0.8729 0.6735 0.7458; 0.5481 0.2352 0.4760; 0.9279 0.2352 0.4760; 0.6186 0.4162 0.2372; 0.3139 0.0004 0.0000; 0.6861 0.0004 0.0000; 0.6159 0.8080 0.2318; 0.7964 0.4968 0.0000"}}, "notes_on_the_results": {"doubts": ["In r²SCAN+rVV10, PBEsol and the LDA the cell is polar, so its permittivity may be a frozen ferroelectric's, and far from that at room temperature."]}, "run_times": ["a search with the learned potential PET-MAD, 5 runs (24 atoms): 67 to 146 s each on 16 vCPUs (AMD EPYC).", "PBEsol relaxation in VASP, 9 runs (24 atoms): 57 to 820 s each on 16 vCPUs (AMD EPYC).", "PBEsol forces on displaced atoms in VASP, 7 runs (24 atoms): 888 to 2,291 s each on 16 vCPUs (AMD EPYC, Intel Xeon).", "r²SCAN+rVV10 relaxation in VASP, 5 runs (24 atoms): 371 to 1,295 s each on 16 vCPUs (AMD EPYC, Intel Xeon).", "PBEsol permittivity and Born charges by perturbation theory in VASP, 3 runs (24 atoms): 751 to 1,505 s each on 16 vCPUs (AMD EPYC, Intel Xeon).", "r²SCAN+rVV10 forces on displaced atoms in VASP, 8 runs (24 atoms): 433 to 1,198 s each on 16 vCPUs (AMD EPYC, Intel Xeon).", "LDA relaxation in VASP, 5 runs (24 atoms): 91 to 471 s each on 16 vCPUs (AMD EPYC, Intel Xeon).", "LDA forces on displaced atoms in VASP, 4 runs (24 atoms): 114 to 1,044 s each on 16 vCPUs (AMD EPYC, Intel Xeon).", "r²SCAN+rVV10 relaxation under constant forces in VASP (24 atoms): 1,079 s on 16 vCPUs (Intel Xeon).", "r²SCAN+rVV10 levels on a fine mesh in VASP (24 atoms): 1,127 s on 16 vCPUs (AMD EPYC).", "PBEsol relaxation under constant forces in VASP (24 atoms): 448 s on 16 vCPUs (AMD EPYC).", "PBEsol levels on a fine mesh in VASP, 5 runs (24 atoms): 167 to 375 s each on 16 vCPUs (AMD EPYC, Intel Xeon).", "LDA permittivity and Born charges by perturbation theory in VASP (24 atoms): 1,113 s on 16 vCPUs (AMD EPYC).", "LDA relaxation under constant forces in VASP (24 atoms): 301 s on 16 vCPUs (AMD EPYC).", "LDA levels on a fine mesh in VASP (24 atoms): 310 s on 16 vCPUs (AMD EPYC).", "HSE06 single point in VASP, 4 runs (24 atoms): 373 to 1,488 s each on 32 vCPUs (AMD EPYC, Intel Xeon).", "dielectric-dependent hybrid single point in VASP (24 atoms): 651 s on 32 vCPUs (AMD EPYC)."]}